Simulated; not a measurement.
{"formula": "Sb3O4F", "space_group": "P2_1/c", "property": "effective masses", "method": {"name": "r²SCAN without spin–orbit coupling or phonons, as the bare bands' conductivity masses, averaged over each edge's carriers at 300 K", "program": "The DFT code and BoltzTraP2 26.3.1", "known_error": "In our tests against HSE06 with spin–orbit coupling, r²SCAN's mean masses were 8% off for the electrons of 12 semiconductors and 13% off for the holes of nine, which were mostly too light."}, "notes": ["A carrier's mass is the harmonic mean over directions.", "The distance to the next band is the least at one k-point, among the states within 0.1 eV of the edge.", "Spin–orbit coupling on its heavy atoms can change the masses markedly.", "The remaining notes are on the crystal's structure and ground state.", "The gap in r²SCAN is typically 20 to 30% too narrow, by our tests."], "values": {"electron_mass_mₑ": 1.7, "electron_masses_by_direction_mₑ": {"along b": 1.1, "at 12° from a": 1.3, "at 12° from the normal to the ab plane": 7.7}, "electron_density_of_states_mass_mₑ": 2.6, "effective_density_of_conduction_states_at_300_K_per_cm3": 1e+20, "conduction_bottom_at": "Γ", "distance_to_the_next_conduction_band_eV": 0.0, "hole_mass_mₑ": 1.8, "hole_masses_by_direction_mₑ": {"along b": 1.3, "at 12° from the normal to the bc plane": 1.4, "at 12° from c": 6.2}, "hole_density_of_states_mass_mₑ": 1.8, "effective_density_of_valence_states_at_300_K_per_cm3": 6e+19, "valence_top_at": "Γ", "distance_to_the_next_valence_band_eV": 0.0}, "structure": {"cell": {"a": 5.657, "b": 4.788, "c": 20.553, "beta": 94.27}, "sites": [["Sb", "4e", 0.1825, 0.0715, 0.0811], ["Sb", "4e", 0.2092, 0.0587, 0.7348], ["Sb", "4e", 0.3102, 0.5186, 0.9282], ["O", "4e", 0.1045, 0.1231, 0.6423], ["O", "4e", 0.0937, 0.6689, 0.7301], ["O", "4e", 0.1173, 0.6968, 0.4689], ["O", "4e", 0.3775, 0.1685, 0.5297], ["F", "4e", 0.3972, 0.6819, 0.3613]], "relaxed_in": "r²SCAN", "starting_structure": "a calculated one from the Materials Cloud three-dimensional crystals database, as copied in the data set Massive Atomic Diversity"}, "ground_state": {"method": "r²SCAN", "program": "dft", "energy_above_hull_meV_per_atom": 0, "magnetic_order": "none"}, "run_times": {"this_property": ["r²SCAN single point with band energies, 6 runs (32 atoms, 16 k-points): from 14 s (bands at 35 k-points) to 78 s (bands at 320 k-points) on 16 vCPUs (AMD EPYC), summing to 4.2 min.", "r²SCAN single point with band energies (32 atoms, 16 k-points, bands at 1 k-point): 17 s on 4 vCPUs (AMD EPYC).", "BoltzTraP2, band interpolation and Boltzmann transport (32 atoms, 9 bands, 492 irreducible k-points): 15 s on 4 vCPUs (Intel Xeon).", "Together these used 70 vCPU-minutes."]}}